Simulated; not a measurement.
{"formula": "Sr2FeTaO6", "space_group": "Fm-3m", "property": "altermagnetism and spin splitting", "method": {"name": "r²SCAN+U (U = 2.5 eV on Fe)", "program": "our DFT code", "known_error": "Its classing of a given order agreed with a second analysis for all 137 antiferromagnets in our tests, so it is as sure as the calculated order and structure."}, "notes": ["In the calculated order, spins are opposed in half of the Fe–Fe pairs at 5.63 Å and in all at 7.96 Å. The real crystal's pattern can be another.", "The values leave out spin–orbit coupling.", "The remaining notes are on the crystal's structure and ground state.", "In our tests on oxides, the gap in r²SCAN with a U missed measured ones by 0.5 eV on average, and was about as often too wide as too narrow.", "r²SCAN+U can choose the wrong magnetic order, or give one to a crystal that really has none."], "caution": "The crystal's structure or ground state is in some doubt; see the notes after the results.", "structure": {"cell": {"a": 7.959}, "sites": [["Sr", "8c", 0.25, 0.25, 0.25], ["Fe", "4a", 0, 0, 0], ["Ta", "4b", 0.5, 0.5, 0.5], ["O", "24e", 0.252, 0, 0]], "relaxed_in": "r²SCAN+U (U = 2.5 eV on Fe)", "starting_structure": "a calculated one from the Materials Project"}, "values": {"is_altermagnet": false, "largest_spin_moment_within_a_sphere_μB": 4.02}, "ground_state": {"method": "r²SCAN+U", "program": "our DFT code", "energy_above_hull_meV_per_atom": 7, "magnetic_order": "antiferromagnetic"}, "repeats": [{"of": "an analysis of altermagnetism", "report": ["VASP calculated it again in r²SCAN+U, from its magnetic order and with no atom moved. The largest moment in an atom's sphere is 4.06 μB, where it was 4.02.", "Spin symmetry: it isn't an altermagnet, since a translation takes one spin's atoms to the other's, which makes the two spins' bands the same at every k-point. None of the orders that the ground state searched is one.", "VASP made no search of its own for magnetic orders."], "run_times": {"this_calculation": ["Our DFT code, r²SCAN+U single point (20 atoms, 32 k-points, spin-polarised): 12 s on 4 vCPUs (AMD EPYC)."]}}], "notes_on_the_results": {"notes": ["It isn't an altermagnet, since a translation takes one spin's atoms to the other's, which makes the two spins' bands the same at every k-point. None of the orders that were searched is one.", "The remaining notes are on the crystal's structure and ground state.", "The crystal lies 7 meV per atom above another structure of this formula, one from the Materials Project in space group P2_1/c."]}}